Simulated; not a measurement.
{"formula": "Dy(SeO3)Cl", "space_group": "Pnma", "property": "refractive index and optical absorption", "method": {"name": "r²SCAN by independent particles, moved to HSE06's gap, without excitons, local fields, phonons or spin–orbit coupling", "program": "our DFT code"}, "notes": ["Local fields, which are strong in a molecule or a molecular ion, would lower the index most along its bonds, and can halve the birefringence. The 4f electrons of Dy are held in the core, so every transition from or to them is missing, and the real crystal can absorb light below these onsets.", "The onsets share the error of HSE06's gap. In our tests on 19 crystals other than halides to which it gave over 6 eV, HSE06 missed the measured gap, mostly an edge of absorption, by 0.65 eV on average, and was usually too narrow.", "Coordinates of k are in the reciprocal axes of the conventional cell.", "The remaining notes are on the crystal's structure and ground state.", "Dy is calculated as trivalent, with its 4f electrons held in the core, so their moment and levels are left out. Its PAW file is pslibrary's, regenerated with an added f projector that was set by agreement with VASP.", "The gap in r²SCAN is usually too narrow, but the 4f levels that are left out, above all Pr's and Tb's, can really lie inside a wide gap, and make the real one narrower still."], "structure": {"cell": {"a": 7.286, "b": 6.938, "c": 8.79}, "sites": [["Dy", "4c", 0.1035, 0.25, 0.0385], ["Se", "4c", 0.2113, 0.25, 0.6323], ["Cl", "4c", 0.436, 0.25, 0.1846], ["O", "4c", 0.2504, 0.25, 0.8198], ["O", "8d", 0.1407, 0.573, 0.0691]], "relaxed_in": "r²SCAN", "starting_structure": "a calculated one from the Materials Project"}, "values": {"refractive_index_at_long_wavelengths": 1.79, "electronic_permittivity": 3.2, "refractive_index_at_589_nm": 1.82, "refractive_index_at_589_nm_by_polarisation": {"along a": 1.77, "along b": 1.81, "along c": 1.87}, "birefringence_at_long_wavelengths": 0.094, "birefringence_at_589_nm": 0.101, "abbe_number": 42, "onset_of_direct_absorption_at_1_per_μm_eV": 6.11, "onset_above_band_gap_eV": 0.08, "onset_of_direct_absorption_at_10_per_μm_eV": 6.14, "direct_absorption_at_589_nm_per_μm": 0, "efficiency_of_an_ideal_solar_cell_0.5_μm_thick_by_direct_absorption_percent": 0.0}, "ground_state": {"method": "r²SCAN", "program": "our DFT code", "energy_above_hull_meV_per_atom": 0, "magnetic_order_without_4f_moments": "none"}, "notes_on_the_results": {"notes": ["Every transition is moved up by 1.04 eV, which makes the least direct gap 6.11 eV, as in HSE06. The band gap in HSE06 is 6.03 eV, and without phonons nothing is absorbed between the two.", "The transition across r²SCAN's least direct gap, at a point near k = (0.38, 0.25, 0.08), is weak: its Kane energy 2|p|²/m is 0.57 eV, as a mean over polarisations (0.07 along a, 1.6 along b and 0.01 along c). That is summed over the 2 transitions within about 0.03 eV of the lowest. The first transition at that point whose mean Kane energy is 1 eV or more lies 0.98 eV higher. But absorption is strong just above that gap, so the transition across the least direct gap doesn't describe the edge.", "Some polarisation reaches 1 per μm at 6.11 eV, and at 6.24 eV all of them do, a spread of 0.13 eV. By axis, it is first reached at 6.13 eV along a, 6.11 eV along b and 6.24 eV along c.", "Up to 13 eV, the mean ε₂, smoothed, has 6 peaks, of which the lowest in energy and the most prominent are 3.6 at 7.2 eV, 4.4 at 9.0 eV, 3.5 at 10.9 eV and 4.1 at 12.2 eV."], "on_the_method": {"known_error": "We have no test with 4f electrons held in the core, and in our tests on 54 other crystals with direct gaps over 1.2 eV, it missed the refractive index measured below the gap by 3% on average."}}, "run_times": {"this_property": ["Our DFT code, HSE06 single point with band energies (24 atoms, 3×3×3 k-mesh, bands at 9 k-points): 5.9 min on 16 vCPUs (AMD EPYC).", "Our DFT code, r²SCAN single point with independent-particle optics, 2 runs (24 atoms, 36 k-points): 23 s (1 k-point for the optics, 72 empty bands) and 11 min (108 empty bands) on 4 vCPUs (AMD EPYC).", "Together these used 2.3 vCPU-hours."]}}